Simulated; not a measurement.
{"formula": "Mo3Se2Te2", "space_group": "R-3", "property": "random alloy", "of": {"alloy": "Mo3(Se1-xTex)4", "x": 0.5}, "method": {"name": "r²SCAN on a special quasirandom cell of 84 atoms, at 0 K and without the entropy of mixing", "program": "The DFT code, and icet 4.0 for the arrangement", "known_error": "We have no test on such alloys, and in our tests on eight alloys of two metals, the mixing energy missed the measured or fitted one by 17 meV per atom on average, and by 48 in Cu–Au."}, "notes": ["Neither end member was found to have moments, and the cell was calculated without spin.", "The distances are means over each shared site's 3 or 4 nearest atoms.", "Se is spread evenly over 2 kinds of site, though real atoms may prefer one.", "The formation energy is relative to bcc Mo, trigonal Te and trigonal Se."], "structure": {"cell": {"a": 10.064, "c": 11.654}, "sites": [["Mo", "18f", 0.0142, 0.1594, 0.4026], [{"Se": 0.5, "Te": 0.5}, "6c", 0, 0, 0.2185], [{"Se": 0.5, "Te": 0.5}, "18f", 0.0108, 0.3734, 0.2521]], "relaxed_in": "r²SCAN", "starting_structure": "one between the relaxed Mo3Se4 and Mo3Te4, both begun in the structure of Mo3Se4, which is a measured one from the Crystallography Open Database"}, "values": {"mixing_energy_meV_per_atom": 10.6, "interaction_parameter_eV_per_shared_site": 0.074, "formation_energy_eV_per_atom": -0.442, "density_g_per_cm3": 6.83, "volume_Å3_per_atom": 24.34, "volume_above_vegards_law_percent": 0.4, "mean_nearest_neighbour_distances_Å": {"Mo–Se": 2.61, "Mo–Te": 2.78}}, "ground_state": {"method": "r²SCAN", "program": "dft", "energy_above_hull_meV_per_atom": 30}, "notes_on_the_results": {"notes": ["Among measured and predicted phases the hull is of Mo3Te4 (R-3), MoSe2 (R3m) and Mo, and lies 19 meV per atom below the end members in this structure, from which the mixing energy is taken.", "The mixing energy takes the end members on the cell's own k-points, and would be 10.6 meV per atom with them on their usual meshes. In our tests on small cells of metals, the k-points left errors of up to 4 meV per atom in the mixing energy.", "The structure is the supercell's average, in Mo3Se4's symmetry, and the atoms lie up to 0.24 Å from its sites. A learned potential took the relaxation's first steps, and DFT finished it."]}, "run_times": {"this_property": ["r²SCAN single point, 3 runs (14 atoms): from 12 s (108 k-points, light settings) to 14 s (32 k-points, spin-polarised) on 4 vCPUs (AMD EPYC), summing to 39 s.", "r²SCAN single point, 9 runs: from 7 s to 41 s (both of those: 14 atoms, 108 k-points, spin-polarised, light settings) on 16 vCPUs (AMD EPYC), summing to 2.2 min.", "r²SCAN relaxation, 2 runs (14 atoms, 128 k-points, spin-polarised, 6 steps): 22 to 25 s each on 16 vCPUs (AMD EPYC).", "r²SCAN single point with band energies (14 atoms, 160 k-points, bands at 136 k-points): 18 s on 16 vCPUs (AMD EPYC).", "The learned potential PET-MAD, first guess at the structure, which DFT may not use (14 atoms): 20 s on 4 vCPUs (Intel Xeon).", "r²SCAN single point, 5 runs (14 atoms): from 16 s (48 k-points) to 26 s (32 k-points, spin-polarised) on 4 vCPUs (Intel Xeon), summing to 1.7 min.", "r²SCAN single point, 6 runs: from 9 s (14 atoms, 108 k-points, spin-polarised, light settings) to 6.3 min (84 atoms, 48 k-points) on 16 vCPUs, summing to 8.0 min.", "r²SCAN relaxation, 4 runs: from 19 s (14 atoms, 54 k-points, spin-polarised, 7 steps) to 4.3 min (84 atoms, 2×2×2 k-mesh, 7 steps) on 16 vCPUs (Intel Xeon), summing to 5.6 min.", "r²SCAN single point with band energies (14 atoms, 128 k-points, bands at 112 k-points): 33 s on 16 vCPUs (Intel Xeon).", "r²SCAN single point with band energies (14 atoms, 6 k-points, bands at 4 k-points): 8 s on 4 vCPUs (Intel Xeon).", "The learned potential PET-MAD, relaxations of the shaken end members, with the choice of their supercell (84 atoms): 53 s on 4 vCPUs (AMD EPYC).", "HSE06 single point with band energies, 3 runs (14 atoms, bands at 4 k-points): from 86 s (6 k-points) to 1.9 min (54 k-points) on 16 vCPUs (Intel Xeon), summing to 4.8 min.", "icet and the learned potential PET-MAD, search for a special quasirandom structure, and its relaxation to start DFT from (84 atoms): 83 s on 4 vCPUs (Intel Xeon).", "r²SCAN+SOC single point with band energies (14 atoms, 6 k-points, bands at 4 k-points): 26 s on 4 vCPUs (Intel Xeon).", "Together these used 6.3 vCPU-hours.", "Its runs, timed or not, include those on its pure end members."]}}